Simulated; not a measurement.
{"reaction": "Si(OMe)4 + H2S → Si(OMe)3(SH) + MeOH", "what": "Exchange of OMe in tetramethoxysilane with H2S, in the gas", "ligands": {"OMe": "methoxo", "SH": "sulfanyl"}, "about": "Each species is calculated as one uncharged molecule in vacuum, in its lowest form found, whatever its form in a real solid, liquid or vapour. Molecules are chosen to fill series, and some have never been made.", "series": ["Exchange of OMe in M(OMe)4 with H2S, in the gas", "Exchange of X in SiX4 with H2S, in the gas", "Exchange of OMe in Si(OMe)4 with a co-reactant, in the gas"], "method": {"program": "The DFT code, in Gaussian basis sets, with all electrons and scalar relativity (X2C).", "structures": "Shapes, conformers and spins were searched with the learned potential OrbMol-v2. The lowest few of each spin were then relaxed in PBE0-D3(BJ), which also gave the harmonic vibrations. That used x2c-TZVPPall on C and H, and the energies' basis on other atoms.", "energies": "Single points on those structures, each with a search for lower electronic states, in x2c-TZVPPall (quadruple zeta from K on) with added diffuse functions, and with no counterpoise correction. Open shells are unrestricted, and so is a singlet where that lowers it. Each species has the spin that is lowest in ωB97M-V, which is the main method. ωB97M(2) is a double hybrid.", "CCSD(T)": "On restricted Hartree–Fock orbitals, in x2c-TZVPPall, plus MP2's change on going to x2c-QZVPPall with added diffuse functions. Hf to Hg instead have cc-pwCVTZ-PP and cc-pwCVQZ-PP, with core potentials. The valence is correlated, with any shells just under it, and the rest is frozen. It isn't extrapolated to a complete basis.", "thermal_terms": "An ideal gas at 1 bar, of rigid rotors with PBE0-D3(BJ)'s unscaled harmonic vibrations. The entropy of modes under about 100 cm⁻¹ is damped by Grimme's formula. Only one conformer counts, so entropies and free energies of floppy molecules are rough. All the methods share these terms, and the spin–orbit shift.", "charges_and_bond_orders": "Intrinsic charges and spin populations come from the DFT code's own form of intrinsic atomic orbitals, and bond orders are Wiberg–Mayer indices in similar orbitals.", "spin_orbit_coupling": "Only degenerate radicals' first-order lowering is counted, from their PBE0 orbitals, or for a free atom from the DFT code's built-in PBE atom."}, "check_against_measurements": "This reaction counts as unchecked, as the check had too few cases like it. On 30 measured exchange enthalpies (nearly all the mean, per ligand, of replacing all of a centre's halides, methyls or hydrides with HF or water), ωB97M-V is off by a mean of 5 kJ/mol (11%), and passes the marks that were set beforehand.", "check_of_the_search": "Of 139 random reactions that were searched again, with 2.5 times the effort and other random starts, 0 of 263 species and 2 of 32 saddles came out over 4 kJ/mol lower. The largest fall in a barrier was 41 kJ/mol (13%). The reaction enthalpies moved by a mean of 0.1 kJ/mol (0.04%). That leaves out 1 whose repeat hadn't ended.", "products_less_reactants": {"enthalpy_at_298_K_kJ_per_mol": {"ωB97M-V": 57.6, "PBE0-D3(BJ)": 47.1, "r²SCAN-D4": 55.4, "ωB97M(2)": 56.5, "CCSD(T)": 60.4}, "agreement": "The 5 values agree on its sign. They span 13 kJ/mol, or 23% of ωB97M-V's.", "its_parts_kJ_per_mol": {"ωB97M-V electronic energy": 50.9, "spin–orbit shift": 0.0, "PBE0-D3(BJ) zero-point energy": 8.2, "heating to 298 K": -1.5}, "PBE0-D3(BJ)_entropy_at_298_K_J_per_mol_K": 25, "ωB97M-V_Gibbs_energy_at_1_bar_kJ_per_mol": {"298 K": 50, "500 K": 44, "700 K": 37}, "D3(BJ)_dispersion's_part_of_PBE0's_value_kJ_per_mol": -1.1}, "barrier": {"path": "One step, in the reactant's spin, in which one molecule of the co-reactant binds to the centre, and passes a hydrogen to the leaving ligand's donor atom. No other mechanism was searched, and one may be faster. Any complex of the two reactants isn't calculated here. Where a Lewis acid meets a base such as NH3 or H2O, the barrier from their complex can be higher by 100 kJ/mol or more.", "search": "It's the lowest found in 40 tries with the learned potential OrbMol-v2, refined in PBE0-D3(BJ). Only the potential's own saddle, which lies close by, was followed downhill to both sides. ", "check_against_measurements": "This kind of step is unchecked, as the check had no such case. A check on 9 measured activation energies (of β-hydride elimination from alkyls of B, Al and Ga, and of the decay of SiH4, Si2H6 and GeH4) missed its marks, as only 5 gave a saddle in PBE0. With ωB97M-V added for such saddles, 9 of the same cases give one, and ωB97M-V is off by a mean of 10 kJ/mol (6.3%), and most on Si2H6, whose saddle lies under its products. Its changes between like molecules are 83% off, and too few are clear for a verdict.", "from_the_separate_reactants_to_the_saddle_without_tunnelling": {"enthalpy_at_298_K_kJ_per_mol": {"ωB97M-V": 124.7, "PBE0-D3(BJ)": 111.6, "r²SCAN-D4": 114.0, "ωB97M(2)": 128.7, "CCSD(T)": 131.5}, "agreement": "The 5 values agree on its sign. They span 20 kJ/mol, or 16% of ωB97M-V's.", "its_parts_kJ_per_mol": {"ωB97M-V electronic energy": 119.7, "spin–orbit shift": 0.0, "PBE0-D3(BJ) zero-point energy": 10.7, "heating to 298 K": -5.7}, "PBE0-D3(BJ)_entropy_at_298_K_J_per_mol_K": -165, "ωB97M-V_Gibbs_energy_at_1_bar_kJ_per_mol": {"298 K": 174, "500 K": 206, "700 K": 238}, "D3(BJ)_dispersion's_part_of_PBE0's_value_kJ_per_mol": -16.1}, "saddle_in_PBE0-D3(BJ)": {"imaginary_wavenumber_cm⁻¹": 137, "breaking": [{"bond": "S–H", "length_Å": 1.866, "order": 0.28}, {"bond": "Si–O", "length_Å": 1.796, "order": 0.5}], "forming": [{"bond": "O–H", "length_Å": 1.038, "order": 0.57}, {"bond": "Si–S", "length_Å": 2.621, "order": 0.4}], "moving_hydrogen's_intrinsic_charge_e": 0.35, "centre's_intrinsic_charge_e": 1.68, "atoms_Å": "Si 0.000 0.000 0.000; C 2.115 0.561 1.534; O 1.297 -0.414 0.940; H 1.539 1.211 2.200; H 2.883 0.055 2.121; H 2.607 1.180 0.777; C -1.835 1.836 0.964; O -0.848 0.847 1.105; H -2.772 1.492 1.410; H -2.027 2.087 -0.080; H -1.507 2.731 1.497; C 0.313 1.423 -2.369; O 0.764 0.749 -1.222; H -0.493 2.124 -2.144; H 1.161 1.974 -2.778; H -0.048 0.721 -3.124; C 0.001 -2.857 0.647; O -0.307 -1.756 -0.220; H 1.038 -2.753 0.945; H -0.154 -3.772 0.079; H -0.647 -2.833 1.523; S -2.149 -0.285 -1.473; H -1.195 -1.718 -0.756; H -2.993 -0.307 -0.431"}}, "rates": {"method": "Transition-state theory for this one path, with no tunnelling or recrossing, for a free precursor molecule in 100 Pa of the co-reactant. It's capped where the step or its reverse would outrun the collisions of hard spheres 5 Å across. Where the two bind by over about 90 kJ/mol, most of the precursor can be held as their complex, and reacts more slowly than this. It's the forward rate alone, in the high-pressure limit, so a small molecule at a reactor's pressure can be far slower, and a surface far faster. The rates aren't checked against measurements, and an error of 10 kJ/mol changes one 8-fold at 300 °C. The methods share their entropies, whose error can be tenfold too, and isn't in the spread.", "200 °C": {"log10_of_the_rate_per_s": {"ωB97M-V": -12.3, "PBE0-D3(BJ)": -10.9, "r²SCAN-D4": -11.1, "ωB97M(2)": -12.8, "CCSD(T)": -13.1}, "spread_across_methods_in_powers_of_ten": 2.2, "in_ωB97M-V": {"set_by": "the saddle", "ΔH_kJ_per_mol": 125, "log10_of_the_prefactor_of_exp(−ΔH/RT)_per_s": 1.5}}, "300 °C": {"log10_of_the_rate_per_s": {"ωB97M-V": -9.8, "PBE0-D3(BJ)": -8.6, "r²SCAN-D4": -8.8, "ωB97M(2)": -10.2, "CCSD(T)": -10.4}, "spread_across_methods_in_powers_of_ten": 1.8, "in_ωB97M-V": {"set_by": "the saddle", "ΔH_kJ_per_mol": 126, "log10_of_the_prefactor_of_exp(−ΔH/RT)_per_s": 1.7}}, "400 °C": {"log10_of_the_rate_per_s": {"ωB97M-V": -8.0, "PBE0-D3(BJ)": -7.0, "r²SCAN-D4": -7.2, "ωB97M(2)": -8.3, "CCSD(T)": -8.5}, "spread_across_methods_in_powers_of_ten": 1.5, "in_ωB97M-V": {"set_by": "the saddle", "ΔH_kJ_per_mol": 126, "log10_of_the_prefactor_of_exp(−ΔH/RT)_per_s": 1.8}}}, "species": [{"species": "Si(OMe)4", "name": "tetramethoxysilane", "formula": "C4H12O4Si", "spin": "singlet", "starts_relaxed": {"by the learned potential": 32, "by DFT, until clearly higher": 1}, "in_PBE0-D3(BJ)": {"bonds_to_the_centre": [{"ligand": "OMe", "count": 4, "distances_Å": {"Si–O": 1.625}, "bond_order": 0.77, "relaxed_force_constant_N_per_m": 496, "ligand's_intrinsic_charge_e": -0.46}], "angles_degrees": {"O–Si–O": [107, 114]}, "centre's_charge_e": {"intrinsic": 1.83, "Bader": 3.27}, "dipole_moment_D": 0.0, "highest_filled_level_eV": -8.13, "orbital_gap_eV": 7.99, "zero_point_energy_kJ_per_mol": 451.4, "entropy_at_298_K_J_per_mol_K": 476, "strongest_harmonic_infrared_bands_[cm⁻¹,km/mol]": [[868, 283], [1152, 898], [1219, 412], [3028, 244], [3096, 116]], "atoms_Å": "Si 0.000 0.000 0.000; C 2.254 0.524 1.354; O 1.436 0.727 0.223; H 2.521 -0.530 1.464; H 3.165 1.108 1.223; H 1.755 0.857 2.269; C -1.751 1.790 0.959; O -1.168 0.507 1.010; H -2.524 1.841 1.726; H -2.206 1.977 -0.017; H -1.010 2.571 1.156; C 0.329 0.212 -2.653; O -0.486 0.353 -1.510; H 0.615 -0.832 -2.810; H -0.240 0.552 -3.518; H 1.237 0.815 -2.566; C -0.832 -2.526 0.340; O 0.218 -1.586 0.277; H -0.401 -3.501 0.571; H -1.360 -2.596 -0.615; H -1.551 -2.262 1.120"}}, {"species": "H2S", "name": "hydrogen sulfide", "formula": "H2S", "smiles": "S", "spin": "singlet"}, {"species": "Si(OMe)3(SH)", "name": "trimethoxy(sulfanyl)silane", "formula": "C3H10O3SSi", "spin": "singlet", "starts_relaxed": {"by the learned potential": 32, "by DFT, until clearly higher": 3}, "in_PBE0-D3(BJ)": {"bonds_to_the_centre": [{"ligand": "OMe", "count": 3, "distances_Å": {"Si–O": 1.629}, "bond_order": 0.76, "relaxed_force_constant_N_per_m": 482, "ligand's_intrinsic_charge_e": -0.45}, {"ligand": "SH", "count": 1, "distances_Å": {"Si–S": 2.126}, "bond_order": 0.92, "relaxed_force_constant_N_per_m": 246, "ligand's_intrinsic_charge_e": -0.25}], "angles_degrees": {"O–Si–O": [107, 114], "O–Si–S": [107, 108, 114]}, "centre's_charge_e": {"intrinsic": 1.6, "Bader": 3.16}, "dipole_moment_D": 1.14, "highest_filled_level_eV": -7.5, "orbital_gap_eV": 7.25, "zero_point_energy_kJ_per_mol": 364.3, "entropy_at_298_K_J_per_mol_K": 467, "strongest_harmonic_infrared_bands_[cm⁻¹,km/mol]": [[742, 149], [847, 96], [1144, 603], [1215, 280], [3031, 167]], "atoms_Å": "Si 0.000 0.000 0.000; C 2.130 1.330 0.979; O 1.234 0.240 1.035; H 1.602 2.281 1.091; H 2.678 1.346 0.033; H 2.842 1.224 1.796; C -0.136 -2.594 0.663; O -0.768 -1.344 0.490; H 0.349 -2.920 -0.262; H 0.611 -2.549 1.459; H -0.900 -3.323 0.934; C -2.028 1.428 1.011; O -1.094 1.199 -0.027; H -1.524 1.669 1.951; H -2.650 2.274 0.720; H -2.663 0.553 1.167; S 0.846 -0.142 -1.945; H -0.339 0.028 -2.553"}}, {"species": "MeOH", "name": "methanol", "formula": "CH4O", "smiles": "CO", "spin": "singlet"}], "run_times": ["search over shapes, conformers and spins, with the learned potential OrbMol-v2, 4 runs (3 to 21 atoms): 13 to 108 s each on 4 vCPUs (AMD EPYC).", "PBE0-D3(BJ) relaxations and vibrations, in the DFT code, 2 runs (18 to 21 atoms): 80 to 157 s each on 8 vCPUs (AMD EPYC).", "single points in four functionals, with PBE0's charges and bond orders, in the DFT code, 3 runs (18 to 24 atoms): 76 to 196 s each on 8 vCPUs (AMD EPYC).", "PBE0-D3(BJ) relaxations and vibrations, in the DFT code, 2 runs (3 to 6 atoms): 8 to 16 s each on 4 vCPUs (AMD EPYC).", "single points in four functionals, with PBE0's charges and bond orders, in the DFT code, 2 runs (3 to 6 atoms): 10 to 20 s each on 4 vCPUs (AMD EPYC).", "CCSD(T) in a triple-zeta basis, and MP2 in a quadruple-zeta one, in the DFT code (21 atoms): 307 s on 32 vCPUs (AMD EPYC).", "CCSD(T) in a triple-zeta basis, and MP2 in a quadruple-zeta one, in the DFT code, 2 runs (3 to 6 atoms): 5 to 7 s each on 4 vCPUs (AMD EPYC).", "CCSD(T) in a triple-zeta basis, and MP2 in a quadruple-zeta one, in the DFT code (18 atoms): 364 s on 16 vCPUs (AMD EPYC).", "search for the saddle point, with the learned potential OrbMol-v2 (24 atoms): 732 s on 4 vCPUs (AMD EPYC).", "PBE0-D3(BJ) saddle search and vibrations, in the DFT code (24 atoms): 242 s on 8 vCPUs (AMD EPYC).", "CCSD(T) in a triple-zeta basis, and MP2 in a quadruple-zeta one, in the DFT code (24 atoms): 27 s on one H200."]}